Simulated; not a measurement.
{"material": "amorphous B₀.₆Hf₀.₄O₁.₄₆N₀.₁₆ on Si", "family": "amorphous insulators on silicon, germanium and other cubic channels", "design": {"channel": "Si", "host": "B", "guest": "Hf", "share": 0.4, "nitrogen": 0.1}, "what": "one periodic stack of amorphous B₀.₆Hf₀.₄O₁.₄₆N₀.₁₆ and Si(001), with two interfaces", "formula": "Hf20B30N10O86Si88", "method": "A stack is periodic, with two abrupt interfaces on Si(001), and has no native oxide, interlayer, hydrogen or fixed charge. The insulator has just enough extra anions to take the electrons of the faces' cut bonds. The insulator was melted and quenched between the faces by the learned potential PET-MAD, with every mass set to 25 u, under restraints that keep the channel whole, its back bonds free of anions, the anions apart and the film unpolarised. Then r²SCAN relaxed it for up to about eight steps at one k-point, with the channel's inner planes held, and lined up the two sides by the potentials at their atoms. The insulator's edges are medians over 6 cells of the glass alone, which PET-MAD quenched and r²SCAN relaxed. They are from PBE0 with 1/ε∞ of exact exchange, in one snapshot of PET-MAD's zero-point and 300 K vibrations. The channel's edges are HSE06's at r²SCAN's lattice, with the valence edge raised as spin–orbit coupling raises r²SCAN's. The code is our DFT code, but for the channel's lattice and spin–orbit shift and the glass's ε∞, which are VASP's.", "check_against_measurements": {"summary": "This method failed its check, against internal photoemission from one group on 12 channels and photoemission from seven groups on silicon. Between channels, a change in the insulator's conduction edge over the channel's valence edge was 0.68 eV off (root mean square), where 0.5 was allowed and predicting no change gives 0.70. A change of insulator was 0.69 eV off for electrons, against 0.64, and 0.87 for holes, against 0.92. Without silica, both were about twice as far off as predicting no change. Against internal photoemission, the conduction edges of insulators other than silica lay 0.5 eV too low on silicon, on average, and 0.5 eV too high on germanium. Barriers for holes were 0.7 eV too high on average, and Al₂O₃'s and HfO₂'s on silicon 0.9 to 2.3 eV too high. Nine of the alloy channels weren't compared, SiGe among them. The channel's gap, which the barrier for electrons subtracts, is unchecked, as are the density, the permittivity and the bonds.", "properties": {}}, "caveats": ["The potential feels no long-range field, and it sets where the ions near the interface end up, and so the interface's dipole. Melting eight pairs again in r²SCAN moved their mean barriers by up to 0.7 eV, and the standard errors leave that out.", "A stack has a gap if r²SCAN gives it over 0.3 eV at its one k-point. The others are averaged in, and the mean is unsound if they are the majority.", "By our own rule, a cell is partly crystallised if its cations' strongest Bragg peak is over half a perfect crystal's. Glassy ones have 0.15 to 0.4 of it, and some lie between.", "The hybrid's gaps of these glasses can miss those of real films by about 2 eV either way. Silica's is 9.9 eV against a measured 8.9 (Afanas'ev and Stesmans, 2000)."], "this_stack": {"electron_barrier_ev": 1.628, "hole_barrier_ev": 4.003, "r2scan_gap_at_one_k_point_ev": 1.22}, "mean_of_all_stacks": {"electron_barrier_ev": 1.865, "hole_barrier_ev": 3.765, "percent_with_a_gap": 90.0}, "partly_crystallised": false, "strongest_bragg_peak_of_the_cations": 0.15, "mean_atom_of_the_channel_faces": {"bonds_to_insulator_anions": 2.0, "bonds_to_insulator_cations": 0.062, "bonds_along_the_face": 0.0, "share_with_under_four_bonds": 0.0}, "largest_force_left_ev_angstrom": 0.135, "quench_ps": 13.8, "structure_from_learned_potential": {"lattice_angstrom": [[10.88, 0.0, 0.0], [0.0, 10.88, 0.0], [0.0, 0.0, 32.469]], "sites_fractional": [["Si", 0.0155, 0.0211, 0.4156], ["Si", 0.2333, 0.2142, 0.4125], ["Si", 0.0173, 0.5069, 0.4178], ["Si", 0.2221, 0.7143, 0.4173], ["Si", 0.5303, 0.0226, 0.424], ["Si", 0.7355, 0.2323, 0.4208], ["Si", 0.5013, 0.5098, 0.4186], ["Si", 0.7249, 0.7015, 0.4251], ["Si", 0.1266, 0.3682, 0.3758], ["Si", 0.3838, 0.1102, 0.3763], ["Si", 0.1195, 0.8669, 0.3779], ["Si", 0.3705, 0.6207, 0.3752], ["Si", 0.6212, 0.3715, 0.3791], ["Si", 0.871, 0.1259, 0.3761], ["Si", 0.6307, 0.8663, 0.3839], ["Si", 0.87, 0.6147, 0.3786], ["Si", 0.9966, 0.2493, 0.3344], ["Si", 0.2486, 0.9916, 0.3356], ["Si", 0.9923, 0.7459, 0.336], ["Si", 0.2483, 0.4958, 0.334], ["Si", 0.4985, 0.248, 0.3356], ["Si", 0.7468, 0.9932, 0.337], ["Si", 0.5005, 0.7531, 0.3373], ["Si", 0.7462, 0.4942, 0.3357], ["Si", 0.125, 0.125, 0.2932], ["Si", 0.375, 0.375, 0.2932], ["Si", 0.125, 0.625, 0.2932], ["Si", 0.375, 0.875, 0.2932], ["Si", 0.625, 0.125, 0.2932], ["Si", 0.875, 0.375, 0.2932], ["Si", 0.625, 0.625, 0.2932], ["Si", 0.875, 0.875, 0.2932], ["Si", 0.0, 0.0, 0.2513], ["Si", 0.25, 0.25, 0.2513], ["Si", 0.0, 0.5, 0.2513], ["Si", 0.25, 0.75, 0.2513], ["Si", 0.5, 0.0, 0.2513], ["Si", 0.75, 0.25, 0.2513], ["Si", 0.5, 0.5, 0.2513], ["Si", 0.75, 0.75, 0.2513], ["Si", 0.125, 0.375, 0.2094], ["Si", 0.375, 0.125, 0.2094], ["Si", 0.125, 0.875, 0.2094], ["Si", 0.375, 0.625, 0.2094], ["Si", 0.625, 0.375, 0.2094], ["Si", 0.875, 0.125, 0.2094], ["Si", 0.625, 0.875, 0.2094], ["Si", 0.875, 0.625, 0.2094], ["Si", 0.0, 0.25, 0.1675], ["Si", 0.25, 0.0, 0.1675], ["Si", 0.0, 0.75, 0.1675], ["Si", 0.25, 0.5, 0.1675], ["Si", 0.5, 0.25, 0.1675], ["Si", 0.75, 0.0, 0.1675], ["Si", 0.5, 0.75, 0.1675], ["Si", 0.75, 0.5, 0.1675], ["Si", 0.125, 0.125, 0.1257], ["Si", 0.375, 0.375, 0.1257], ["Si", 0.125, 0.625, 0.1257], ["Si", 0.375, 0.875, 0.1257], ["Si", 0.625, 0.125, 0.1257], ["Si", 0.875, 0.375, 0.1257], ["Si", 0.625, 0.625, 0.1257], ["Si", 0.875, 0.875, 0.1257], ["Si", 0.0001, 0.0002, 0.0837], ["Si", 0.2474, 0.2545, 0.0823], ["Si", 0.0004, 0.4985, 0.0813], ["Si", 0.2515, 0.7475, 0.0836], ["Si", 0.5006, 0.9969, 0.0838], ["Si", 0.758, 0.2475, 0.0823], ["Si", 0.5047, 0.4947, 0.0845], ["Si", 0.7526, 0.7492, 0.0849], ["Si", 0.1235, 0.3763, 0.0363], ["Si", 0.3772, 0.1264, 0.0431], ["Si", 0.1271, 0.8762, 0.0432], ["Si", 0.3772, 0.6169, 0.0441], ["Si", 0.6343, 0.3763, 0.0417], ["Si", 0.8836, 0.1226, 0.0382], ["Si", 0.6289, 0.8701, 0.0428], ["Si", 0.876, 0.631, 0.0415], ["Si", 0.0312, 0.2191, 0.9933], ["Si", 0.2387, 0.0152, 0.0025], ["Si", 0.9862, 0.7744, 0.0007], ["Si", 0.2676, 0.4939, 0.9969], ["Si", 0.53, 0.2245, 0.0044], ["Si", 0.7353, 0.0099, 0.0007], ["Si", 0.5203, 0.723, 0.0046], ["Si", 0.7328, 0.526, 0.9999], ["N", 0.8149, 0.3969, 0.6801], ["B", 0.4487, 0.5255, 0.5632], ["O", 0.4679, 0.9846, 0.4677], ["B", 0.8596, 0.0966, 0.826], ["O", 0.7392, 0.4945, 0.6174], ["O", 0.8972, 0.4974, 0.7436], ["B", 0.345, 0.191, 0.8247], ["B", 0.1015, 0.6719, 0.5634], ["O", 0.8524, 0.4385, 0.8666], ["O", 0.5763, 0.8866, 0.6286], ["O", 0.4052, 0.3713, 0.9047], ["O", 0.4924, 0.3885, 0.7501], ["O", 0.884, 0.911, 0.9051], ["O", 0.9115, 0.1295, 0.599], ["N", 0.5626, 0.1522, 0.687], ["O", 0.6819, 0.3475, 0.8257], ["N", 0.9111, 0.3548, 0.5259], ["O", 0.4297, 0.1311, 0.8479], ["O", 0.3049, 0.7874, 0.912], ["B", 0.7144, 0.4467, 0.6586], ["O", 0.3208, 0.044, 0.6629], ["O", 0.14, 0.8036, 0.8701], ["O", 0.0944, 0.461, 0.9011], ["O", 0.1403, 0.1161, 0.9844], ["Hf", 0.1371, 0.6461, 0.9138], ["O", 0.7653, 0.7221, 0.8525], ["O", 0.0504, 0.7177, 0.9602], ["O", 0.7677, 0.7515, 0.9375], ["O", 0.6375, 0.1962, 0.8924], ["O", 0.3241, 0.3005, 0.6625], ["Hf", 0.4842, 0.3163, 0.6921], ["O", 0.5955, 0.4388, 0.6685], ["B", 0.1543, 0.5118, 0.7181], ["B", 0.1471, 0.4378, 0.8631], ["O", 0.6319, 0.1183, 0.9994], ["O", 0.3767, 0.9073, 0.5289], ["Hf", 0.2975, 0.5986, 0.7959], ["O", 0.2348, 0.4999, 0.7506], ["O", 0.7648, 0.7726, 0.6202], ["N", 0.3202, 0.9358, 0.8523], ["O", 0.24, 0.7621, 0.7859], ["O", 0.8907, 0.8788, 0.9819], ["O", 0.1191, 0.6106, 0.4316], ["B", 0.8238, 0.8669, 0.943], ["O", 0.8024, 0.9712, 0.8323], ["O", 0.8724, 0.7331, 0.7911], ["O", 0.0663, 0.2399, 0.7774], ["Hf", 0.2353, 0.1439, 0.7014], ["B", 0.4734, 0.9108, 0.5022], ["O", 0.7536, 0.9726, 0.595], ["B", 0.6928, 0.8767, 0.6154], ["O", 0.1975, 0.5504, 0.6283], ["O", 0.9545, 0.9853, 0.4598], ["O", 0.683, 0.8806, 0.7576], ["O", 0.6327, 0.1297, 0.4352], ["B", 0.0219, 0.9925, 0.4958], ["O", 0.5332, 0.5355, 0.5957], ["B", 0.2749, 0.3822, 0.5486], ["O", 0.1272, 0.1171, 0.4271], ["B", 0.132, 0.2437, 0.8127], ["B", 0.89, 0.3602, 0.4813], ["O", 0.7983, 0.4931, 0.9561], ["O", 0.4928, 0.891, 0.7221], ["B", 0.3327, 0.3688, 0.4719], ["N", 0.8749, 0.1577, 0.8638], ["O", 0.2013, 0.0152, 0.7431], ["Hf", 0.0143, 0.2312, 0.5575], ["Hf", 0.9249, 0.6741, 0.722], ["N", 0.6009, 0.609, 0.4421], ["B", 0.5583, 0.6409, 0.7932], ["O", 0.4717, 0.5713, 0.8121], ["O", 0.3012, 0.9414, 0.963], ["O", 0.5474, 0.9658, 0.8731], ["O", 0.0923, 0.1942, 0.6662], ["O", 0.1073, 0.6292, 0.7089], ["B", 0.4128, 0.3114, 0.767], ["O", 0.4666, 0.5888, 0.5286], ["Hf", 0.9413, 0.8195, 0.8559], ["B", 0.2579, 0.8509, 0.8774], ["O", 0.5007, 0.2552, 0.956], ["N", 0.984, 0.3612, 0.6105], ["O", 0.3471, 0.3795, 0.9782], ["Hf", 0.5388, 0.3167, 0.865], ["Hf", 0.9635, 0.3019, 0.8891], ["O", 0.2857, 0.7666, 0.4588], ["B", 0.9478, 0.2137, 0.7643], ["O", 0.7128, 0.5662, 0.552], ["O", 0.2439, 0.5786, 0.9573], ["Hf", 0.1995, 0.9335, 0.7962], ["N", 0.7824, 0.1081, 0.6558], ["B", 0.3568, 0.8394, 0.9477], ["O", 0.2295, 0.1538, 0.8151], ["B", 0.6697, 0.1262, 0.6722], ["Hf", 0.1479, 0.7099, 0.6465], ["Hf", 0.8535, 0.9309, 0.7686], ["O", 0.4552, 0.7831, 0.9636], ["O", 0.1227, 0.4153, 0.6945], ["O", 0.19, 0.3092, 0.5695], ["O", 0.5709, 0.8343, 0.5086], ["Hf", 0.1739, 0.3761, 0.6356], ["O", 0.9612, 0.6584, 0.8872], ["Hf", 0.2359, 0.8011, 0.5151], ["B", 0.7317, 0.4214, 0.8537], ["O", 0.7778, 0.7253, 0.4716], ["B", 0.8123, 0.0642, 0.6146], ["O", 0.515, 0.7393, 0.7711], ["O", 0.9105, 0.2752, 0.7287], ["O", 0.9546, 0.7172, 0.6557], ["O", 0.771, 0.6855, 0.6885], ["B", 0.414, 0.3399, 0.9448], ["N", 0.1138, 0.3199, 0.8471], ["O", 0.9801, 0.2584, 0.9482], ["O", 0.2977, 0.2609, 0.4548], ["O", 0.6132, 0.6143, 0.9887], ["O", 0.3584, 0.4405, 0.5732], ["O", 0.3036, 0.7833, 0.6623], ["O", 0.2106, 0.537, 0.8466], ["B", 0.5683, 0.8376, 0.7497], ["O", 0.3952, 0.3034, 0.8111], ["O", 0.9598, 0.4411, 0.4587], ["O", 0.1752, 0.6362, 0.5323], ["O", 0.9895, 0.6211, 0.5706], ["N", 0.8756, 0.1202, 0.7826], ["Hf", 0.7888, 0.6008, 0.9061], ["O", 0.0882, 0.894, 0.5078], ["O", 0.8014, 0.2889, 0.4625], ["O", 0.025, 0.098, 0.5181], ["B", 0.7693, 0.6889, 0.8118], ["B", 0.8267, 0.7266, 0.6534], ["O", 0.7317, 0.9744, 0.9494], ["O", 0.6824, 0.617, 0.7946], ["B", 0.8687, 0.4002, 0.7202], ["Hf", 0.8884, 0.4797, 0.5727], ["O", 0.9515, 0.8558, 0.7265], ["Hf", 0.7199, 0.0381, 0.8883], ["O", 0.4182, 0.4431, 0.4547], ["O", 0.0235, 0.9203, 0.8092], ["B", 0.436, 0.9997, 0.8595], ["Hf", 0.4329, 0.9065, 0.6665], ["O", 0.2744, 0.3968, 0.5077], ["O", 0.3514, 0.2308, 0.7424], ["Hf", 0.9189, 0.2475, 0.6573], ["B", 0.6532, 0.5382, 0.5884], ["O", 0.1418, 0.7703, 0.5873], ["Hf", 0.6239, 0.6663, 0.5028], ["O", 0.6479, 0.4794, 0.8808]]}, "structure_after_r2scan": {"lattice_angstrom": [[10.88, 0.0, 0.0], [0.0, 10.88, 0.0], [0.0, 0.0, 32.469]], "sites_fractional": [["Si", 0.0285, 0.0289, 0.4184], ["Si", 0.2419, 0.2231, 0.4096], ["Si", 0.0214, 0.5099, 0.4173], ["Si", 0.2262, 0.7155, 0.4154], ["Si", 0.5343, 0.0303, 0.4218], ["Si", 0.7409, 0.2376, 0.4207], ["Si", 0.5062, 0.5195, 0.4214], ["Si", 0.7316, 0.7107, 0.423], ["Si", 0.1276, 0.3717, 0.3748], ["Si", 0.387, 0.1131, 0.3744], ["Si", 0.1228, 0.8718, 0.3789], ["Si", 0.3745, 0.6205, 0.375], ["Si", 0.6226, 0.3768, 0.381], ["Si", 0.8776, 0.1269, 0.3781], ["Si", 0.6334, 0.8712, 0.3833], ["Si", 0.8739, 0.6169, 0.3782], ["Si", 0.998, 0.25, 0.3343], ["Si", 0.2502, 0.9933, 0.3351], ["Si", 0.9959, 0.7495, 0.3361], ["Si", 0.2507, 0.4978, 0.3335], ["Si", 0.5025, 0.2524, 0.3354], ["Si", 0.7508, 0.9972, 0.337], ["Si", 0.5028, 0.7545, 0.3369], ["Si", 0.7475, 0.4959, 0.3358], ["Si", 0.125, 0.125, 0.2932], ["Si", 0.375, 0.375, 0.2932], ["Si", 0.125, 0.625, 0.2932], ["Si", 0.375, 0.875, 0.2932], ["Si", 0.625, 0.125, 0.2932], ["Si", 0.875, 0.375, 0.2932], ["Si", 0.625, 0.625, 0.2932], ["Si", 0.875, 0.875, 0.2932], ["Si", 0.0, 0.0, 0.2513], ["Si", 0.25, 0.25, 0.2513], ["Si", 0.0, 0.5, 0.2513], ["Si", 0.25, 0.75, 0.2513], ["Si", 0.5, 0.0, 0.2513], ["Si", 0.75, 0.25, 0.2513], ["Si", 0.5, 0.5, 0.2513], ["Si", 0.75, 0.75, 0.2513], ["Si", 0.125, 0.375, 0.2094], ["Si", 0.375, 0.125, 0.2094], ["Si", 0.125, 0.875, 0.2094], ["Si", 0.375, 0.625, 0.2094], ["Si", 0.625, 0.375, 0.2094], ["Si", 0.875, 0.125, 0.2094], ["Si", 0.625, 0.875, 0.2094], ["Si", 0.875, 0.625, 0.2094], ["Si", 0.0, 0.25, 0.1675], ["Si", 0.25, 0.0, 0.1675], ["Si", 0.0, 0.75, 0.1675], ["Si", 0.25, 0.5, 0.1675], ["Si", 0.5, 0.25, 0.1675], ["Si", 0.75, 0.0, 0.1675], ["Si", 0.5, 0.75, 0.1675], ["Si", 0.75, 0.5, 0.1675], ["Si", 0.125, 0.125, 0.1257], ["Si", 0.375, 0.375, 0.1257], ["Si", 0.125, 0.625, 0.1257], ["Si", 0.375, 0.875, 0.1257], ["Si", 0.625, 0.125, 0.1257], ["Si", 0.875, 0.375, 0.1257], ["Si", 0.625, 0.625, 0.1257], ["Si", 0.875, 0.875, 0.1257], ["Si", 0.9974, 0.0015, 0.0835], ["Si", 0.2447, 0.258, 0.0821], ["Si", 0.995, 0.5023, 0.0824], ["Si", 0.2498, 0.7497, 0.0839], ["Si", 0.4958, 0.0025, 0.0832], ["Si", 0.7541, 0.2502, 0.0823], ["Si", 0.5021, 0.4975, 0.0845], ["Si", 0.7483, 0.7542, 0.0846], ["Si", 0.1129, 0.3792, 0.0375], ["Si", 0.3744, 0.1345, 0.0411], ["Si", 0.1266, 0.8783, 0.0429], ["Si", 0.3736, 0.6194, 0.044], ["Si", 0.632, 0.3811, 0.041], ["Si", 0.8762, 0.1234, 0.0384], ["Si", 0.6222, 0.8753, 0.0422], ["Si", 0.8724, 0.635, 0.0417], ["Si", 0.0232, 0.2205, 0.9948], ["Si", 0.234, 0.0208, 0.0022], ["Si", 0.9826, 0.778, 0.0013], ["Si", 0.2532, 0.5001, 0.999], ["Si", 0.5249, 0.2381, 0.0015], ["Si", 0.7213, 0.0209, 0.0005], ["Si", 0.5159, 0.7259, 0.0044], ["Si", 0.7304, 0.532, 0.9998], ["N", 0.8115, 0.414, 0.6798], ["B", 0.4453, 0.5624, 0.5602], ["O", 0.467, 0.9987, 0.4656], ["B", 0.8549, 0.108, 0.8269], ["O", 0.7348, 0.5047, 0.616], ["O", 0.8784, 0.5104, 0.7458], ["B", 0.335, 0.2075, 0.8286], ["B", 0.095, 0.6984, 0.5675], ["O", 0.8332, 0.4429, 0.8667], ["O", 0.5698, 0.8994, 0.6245], ["O", 0.3677, 0.3793, 0.9046], ["O", 0.479, 0.4145, 0.7555], ["O", 0.8802, 0.9163, 0.9052], ["O", 0.9113, 0.1482, 0.6015], ["N", 0.573, 0.1925, 0.6924], ["O", 0.6518, 0.3445, 0.8335], ["N", 0.9157, 0.3614, 0.5264], ["O", 0.4189, 0.1461, 0.8529], ["O", 0.3005, 0.7949, 0.9119], ["B", 0.711, 0.4653, 0.6585], ["O", 0.3304, 0.065, 0.663], ["O", 0.1333, 0.8137, 0.8711], ["O", 0.0789, 0.4663, 0.9059], ["O", 0.1334, 0.1197, 0.984], ["Hf", 0.1304, 0.6509, 0.9146], ["O", 0.7565, 0.7322, 0.8528], ["O", 0.0388, 0.7189, 0.9597], ["O", 0.7655, 0.7578, 0.9384], ["O", 0.6398, 0.1925, 0.9012], ["O", 0.325, 0.3229, 0.6659], ["Hf", 0.483, 0.3484, 0.6968], ["O", 0.5932, 0.4687, 0.6706], ["B", 0.1373, 0.5218, 0.7211], ["B", 0.133, 0.4444, 0.8681], ["O", 0.6219, 0.13, 0.9917], ["O", 0.3995, 0.9195, 0.5296], ["Hf", 0.2743, 0.6068, 0.7999], ["O", 0.2159, 0.5066, 0.7539], ["O", 0.7603, 0.7874, 0.6212], ["N", 0.3136, 0.9457, 0.8527], ["O", 0.2206, 0.7685, 0.7867], ["O", 0.8917, 0.8851, 0.9823], ["O", 0.124, 0.6132, 0.4316], ["B", 0.8216, 0.8729, 0.9448], ["O", 0.8003, 0.981, 0.8316], ["O", 0.8604, 0.749, 0.7907], ["O", 0.0608, 0.2604, 0.7793], ["Hf", 0.242, 0.16, 0.7025], ["B", 0.4895, 0.9298, 0.5005], ["O", 0.7551, 0.9901, 0.5981], ["B", 0.6898, 0.8925, 0.6154], ["O", 0.1978, 0.5691, 0.6328], ["O", 0.9797, 0.9942, 0.4645], ["O", 0.686, 0.9163, 0.7538], ["O", 0.6375, 0.135, 0.4344], ["B", 0.0533, 0.0019, 0.4992], ["O", 0.5319, 0.5594, 0.5927], ["B", 0.2769, 0.3978, 0.5471], ["O", 0.1387, 0.1291, 0.4287], ["B", 0.1232, 0.257, 0.8156], ["B", 0.8942, 0.3655, 0.4815], ["O", 0.7966, 0.4993, 0.9557], ["O", 0.5001, 0.9151, 0.7168], ["B", 0.3436, 0.3808, 0.4712], ["N", 0.8659, 0.1658, 0.8652], ["O", 0.2048, 0.0289, 0.744], ["Hf", 0.0207, 0.2433, 0.5593], ["Hf", 0.9065, 0.6862, 0.7245], ["N", 0.6069, 0.6233, 0.4419], ["B", 0.5397, 0.6912, 0.7937], ["O", 0.4498, 0.6204, 0.81], ["O", 0.2977, 0.9499, 0.9622], ["O", 0.5418, 0.9757, 0.8715], ["O", 0.0962, 0.2081, 0.668], ["O", 0.0913, 0.6402, 0.7134], ["B", 0.4045, 0.3295, 0.7714], ["O", 0.4588, 0.6437, 0.5293], ["Hf", 0.9369, 0.8273, 0.8559], ["B", 0.2518, 0.8596, 0.878], ["O", 0.4933, 0.2885, 0.953], ["N", 0.9863, 0.3785, 0.611], ["O", 0.3194, 0.3777, 0.979], ["Hf", 0.5286, 0.3121, 0.8795], ["Hf", 0.948, 0.3111, 0.8922], ["O", 0.2994, 0.7641, 0.4559], ["B", 0.9436, 0.2325, 0.766], ["O", 0.7128, 0.5759, 0.5498], ["O", 0.2362, 0.5877, 0.9593], ["Hf", 0.1957, 0.944, 0.7967], ["N", 0.7846, 0.1258, 0.6589], ["B", 0.352, 0.8457, 0.9479], ["O", 0.2205, 0.1671, 0.8182], ["B", 0.6751, 0.1545, 0.6765], ["Hf", 0.1359, 0.7231, 0.6528], ["Hf", 0.8567, 0.9501, 0.7681], ["O", 0.4493, 0.7877, 0.9639], ["O", 0.1083, 0.4288, 0.6954], ["O", 0.1954, 0.3318, 0.5721], ["O", 0.5943, 0.8621, 0.5043], ["Hf", 0.1749, 0.3951, 0.6373], ["O", 0.9545, 0.6646, 0.8856], ["Hf", 0.2712, 0.8021, 0.513], ["B", 0.7096, 0.4244, 0.8581], ["O", 0.7877, 0.7375, 0.4693], ["B", 0.8135, 0.0816, 0.6178], ["O", 0.5091, 0.8023, 0.7771], ["O", 0.9042, 0.2914, 0.7297], ["O", 0.9373, 0.7088, 0.6583], ["O", 0.752, 0.709, 0.691], ["B", 0.3859, 0.3543, 0.9448], ["N", 0.1004, 0.3304, 0.8503], ["O", 0.9672, 0.2592, 0.95], ["O", 0.3249, 0.2861, 0.4453], ["O", 0.6106, 0.6194, 0.9874], ["O", 0.3588, 0.4719, 0.5668], ["O", 0.2936, 0.8002, 0.6652], ["O", 0.1958, 0.5468, 0.8524], ["B", 0.5692, 0.8777, 0.749], ["O", 0.3819, 0.319, 0.8147], ["O", 0.9644, 0.4453, 0.4588], ["O", 0.1895, 0.6673, 0.5424], ["O", 0.9862, 0.6349, 0.5645], ["N", 0.8735, 0.1376, 0.7841], ["Hf", 0.782, 0.6093, 0.9066], ["O", 0.1303, 0.9086, 0.5088], ["O", 0.8052, 0.294, 0.463], ["O", 0.0486, 0.1053, 0.5232], ["B", 0.755, 0.7085, 0.8116], ["B", 0.8126, 0.7373, 0.6555], ["O", 0.7283, 0.9764, 0.9501], ["O", 0.6606, 0.6522, 0.7923], ["B", 0.8582, 0.414, 0.7209], ["Hf", 0.89, 0.4925, 0.5718], ["O", 0.9493, 0.867, 0.726], ["Hf", 0.7187, 0.039, 0.8892], ["O", 0.4295, 0.4675, 0.4626], ["O", 0.0208, 0.9323, 0.8095], ["B", 0.4288, 0.0099, 0.8606], ["Hf", 0.4279, 0.9169, 0.6633], ["O", 0.272, 0.379, 0.5062], ["O", 0.352, 0.246, 0.7451], ["Hf", 0.9238, 0.2658, 0.6586], ["B", 0.6522, 0.5523, 0.5864], ["O", 0.1093, 0.7875, 0.597], ["Hf", 0.6362, 0.6895, 0.5011], ["O", 0.6322, 0.486, 0.8864]]}, "definitions": "The barrier for holes is the channel's valence edge less the insulator's, and that for electrons is the insulator's conduction edge less the channel's. By our own rule, the glass's valence edge passes over one filled level for every 20 anions, which in oxides usually puts it 0.2 to 0.7 eV under the highest, and with nitrogen can put it further. Its conduction edge passes over up to as many empty levels that are spread over fewer than ten atoms.", "run_times": ["r²SCAN and HSE06 on the channel's crystal in our DFT code (8 atoms): 26 s on 16 vCPUs (Intel Xeon).", "melt, quench and vibrations of the glass with PET-MAD, 6 runs (118 atoms): 1,374 to 3,660 s each on 4 vCPUs (AMD EPYC, Intel Xeon).", "r²SCAN relaxation of the glass in our DFT code, 6 runs (118 atoms): 161 to 790 s each on 16 vCPUs (AMD EPYC, Intel Xeon).", "levels of the glass in our DFT code, once with HSE06 and twice with dielectric-dependent PBE0, 6 runs (118 atoms): 433 to 765 s each on 16 vCPUs (AMD EPYC, Intel Xeon).", "melt and quench of the insulator on the channel with PET-MAD, 10 runs (234 atoms): 495 to 1,860 s each on 16 vCPUs (AMD EPYC, Intel Xeon).", "r²SCAN relaxation of the stack in our DFT code, 10 runs (234 atoms): 176 to 423 s each on 16 vCPUs (AMD EPYC, Intel Xeon)."]}